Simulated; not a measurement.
{"material": "GaN with Sc on 50% of the cation sites, as a (0001) film at +2% biaxial strain", "wanted": "its permittivity, stiffness and piezoelectric constants", "series": ["GaN with n Sc on cation sites, in a cell of 48 formula units, as a film at +2% strain: the number n changes", "GaN with 24 Sc on cation sites, in a cell of 48 formula units, as a film: the strain changes"], "method": "Plane-wave PAW DFT in our DFT code, at 0 K, in a neutral periodic cell of 48 formula units, Ga24Sc24N48, with a smooth cutoff centred at 570 eV (510 in HSE06). Structures were searched with the learned potential PET-MAD, and relaxed on the forces of r²SCAN+rVV10. The cations are in one fixed quasi-random arrangement. The film is a bulk cell with no surfaces, whose plane is held at this strain from the same composition's stress-free wurtzite phase (positive is tensile). Its height is free. Values in r²SCAN, PBEsol and LDA are each relaxed again in that functional, on its own lattice. Gaps are between the last filled and the first empty level on four k-points that include Γ, after a search for lower electronic states, and HSE06's are on the r²SCAN+rVV10 structures. Optical permittivities and Born charges are by perturbation theory, on k-points that our DFT code refines. The ions' harmonic response, the stiffness and the Berry phases are by finite differences on a shifted 2×2×2 k-mesh.", "definitions": "Permittivities are relative and at fixed strain, stiffnesses are at fixed field, and piezoelectric constants are the proper ones. All are those of one domain, with no part from moving walls, hopping defects or a change of phase. Axis 3 is c, from a cation to the anion that it bonds along c, and the tensors are averaged about it. d33f = e33/C33 and e31f = e31 − e33·C13/C33 are a clamped film's, kt² = e33²/(e33² + ε₀·ε33·C33), and the sound speed is the longitudinal one at open circuit. Stiffnesses are the slopes of the stress in the strained state, and C13 is that of σ3. The effective polar frequency is that at which one vibration with all the Born charges' strength would give the ions' part of the permittivity. The shifts are means along axis 3, for a field or a strain along it, and linearity is tested only there. Coordinations are Hoppe's effective ones.", "known_errors": ["Mean errors of r²SCAN+rVV10 against measurements at room temperature, with marks that were set beforehand: undoped wurtzites' stiffness, 5% on 15 values (mark 10%); undoped wurtzites' piezoelectric constants, 17% on 6 values (mark 20%); undoped wurtzites' static permittivity, 8% on 5 values (mark 15%); d33 in wurtzite alloys other than AlScN, 57% on 4 values (mark 30%), which misses; their gain in d33, 37% on 6 changes with doping (mark 50%); wurtzites' optical permittivity, 12% on 11 values (mark 10%) and 37% on 5 changes with doping (mark 50%), which misses.", "For GaN alone, the sizes were off by these amounts: static permittivity +0 to +1% (2 values); stiffness −2 to +5% (5 values); optical permittivity +1% (1 value).", "Most alloys' measured values are films' or resonators', and laboratories differ by up to about half, so that error may not all be the method's. Strained films, GaN's piezoelectric constants and hosts other than AlN, GaN and ZnO weren't checked against measurements.", "Against denser k-meshes, in three alloys, the semilocal permittivities, stiffnesses and e33 moved by 0.2% at most, and the shears' e by under 2%.", "In 8 polar cells VASP, along our DFT code's patterns of shifts, differed on average by 12.6% in the ions' part of ε33, 1.2% in e33 and 0.3% in C33.", "In 12 nitride alloys, the standard deviation between two or three quasi-random arrangements was 0 to 8% in e33, 1 to 12% in d33f and 0 to 5% in ε33."], "phases": {"wurtzite": {"static_permittivity_33": {"r²SCAN+rVV10": 19.36, "r²SCAN": 18.67, "PBEsol": 20.66, "LDA": 21.35}, "static_permittivity_11": {"r²SCAN+rVV10": 11.6, "r²SCAN": 11.66, "PBEsol": 12.26, "LDA": 12.03}, "optical_permittivity_33": {"r²SCAN+rVV10": 6.29, "r²SCAN": 6.24, "PBEsol": 6.94, "LDA": 6.91}, "optical_permittivity_11": {"r²SCAN+rVV10": 6.02, "r²SCAN": 5.98, "PBEsol": 6.55, "LDA": 6.54}, "e33_C_per_m2": {"r²SCAN+rVV10": 3.75, "r²SCAN": 3.53, "PBEsol": 3.85, "LDA": 4.16}, "e31_C_per_m2": {"r²SCAN+rVV10": -0.64, "r²SCAN": -0.57, "PBEsol": -0.64, "LDA": -0.75}, "e15_C_per_m2": {"r²SCAN+rVV10": -0.1, "r²SCAN": -0.08, "PBEsol": -0.11, "LDA": -0.12}, "d33f_pm_per_V": {"r²SCAN+rVV10": 29.92, "r²SCAN": 28.28, "PBEsol": 33.58, "LDA": 33.35}, "e31f_C_per_m2": {"r²SCAN+rVV10": -4.41, "r²SCAN": -4.03, "PBEsol": -4.74, "LDA": -5.13}, "thickness_coupling_kt2_percent": {"r²SCAN+rVV10": 39.6, "r²SCAN": 37.7, "PBEsol": 41.4, "LDA": 42.3}, "C33_GPa": {"r²SCAN+rVV10": 125, "r²SCAN": 125, "PBEsol": 115, "LDA": 125}, "C11_GPa": {"r²SCAN+rVV10": 258, "r²SCAN": 254, "PBEsol": 248, "LDA": 264}, "C12_GPa": {"r²SCAN+rVV10": 148, "r²SCAN": 140, "PBEsol": 144, "LDA": 159}, "C13_GPa": {"r²SCAN+rVV10": 126, "r²SCAN": 123, "PBEsol": 122, "LDA": 131}, "C44_GPa": {"r²SCAN+rVV10": 98, "r²SCAN": 96, "PBEsol": 92, "LDA": 98}, "sound_speed_along_c_km_per_s": {"r²SCAN+rVV10": 6.66, "r²SCAN": 6.57, "PBEsol": 6.45, "LDA": 6.68}, "gap_eV": {"r²SCAN+rVV10": 2.67, "r²SCAN": 2.74, "PBEsol": 2.23, "LDA": 2.15, "HSE06": 3.43}, "lattice_constants_A": {"r²SCAN+rVV10": [3.451, 4.908], "r²SCAN": [3.451, 4.954], "PBEsol": [3.448, 4.891], "LDA": [3.426, 4.803]}, "what_explains_them_in_r²SCAN+rVV10": {"c_over_a": 1.422, "mean_u": 0.4186, "least_and_most_buckling_of_a_column_A": [0.26, 0.51], "volume_per_cation_site_A3": 25.3, "density_g_per_cm3": 4.682, "by_element": {"Ga": {"coordination": 4.0, "bond_A": 1.976, "bader_charge_e": 1.63, "born_charge_11_33_e": [2.79, 2.92], "shift_against_N_pm_per_MV_per_cm": 0.43, "shift_against_N_pm_per_percent_of_strain": 1.55}, "Sc": {"coordination": 4.1, "bond_A": 2.11, "bader_charge_e": 1.9, "born_charge_11_33_e": [3.07, 3.46], "shift_against_N_pm_per_MV_per_cm": 0.69, "shift_against_N_pm_per_percent_of_strain": 2.68}, "N": {"coordination": 3.9, "bond_A": 2.033, "bader_charge_e": -1.76, "born_charge_11_33_e": [-2.93, -3.19]}}, "mean_stress_in_the_plane_GPa": 3.3, "effective_polar_frequency_11_33_per_cm": [521, 370], "ions'_part_of_the_permittivity_33": {"linear": 13.08, "between fields of ±1 MV/cm": 13.09}, "with_the_ions_clamped": {"e33_C_per_m2": -0.59, "C33_GPa": 304}, "ions'_part_of_e33_C_per_m2": {"linear": 4.35, "between strains of ±0.5%": 4.34}}}}, "changes": {"from": "GaN with Sc on 50% of the cation sites, as a (0001) film at 0% biaxial strain", "the wurtzite phase's static permittivity along c": {"r²SCAN+rVV10": 3.76, "r²SCAN": 3.34, "PBEsol": 4.19, "LDA": 4.74, "methods_agree_on_the_sign": "yes"}, "the wurtzite phase's e33, in C/m²": {"r²SCAN+rVV10": 1.0, "r²SCAN": 1.01, "PBEsol": 1.09, "LDA": 1.08, "methods_agree_on_the_sign": "yes"}, "the wurtzite phase's d33 with its plane clamped, in pm/V": {"r²SCAN+rVV10": 11.52, "r²SCAN": 12.22, "PBEsol": 13.88, "LDA": 11.01, "methods_agree_on_the_sign": "yes"}, "the wurtzite phase's thickness coupling kt², in %": {"r²SCAN+rVV10": 12.8, "r²SCAN": 14.7, "PBEsol": 14.3, "LDA": 10.4, "methods_agree_on_the_sign": "yes"}, "the wurtzite phase's C33, in GPa": {"r²SCAN+rVV10": -25, "r²SCAN": -32, "PBEsol": -25, "LDA": -13, "methods_agree_on_the_sign": "yes"}}, "r²SCAN+rVV10_structure_of_the_wurtzite_phase": {"cell_A": [[10.352, 0.0, 0.0], [0.0, 11.953, 0.0], [0.0, 0.0, 9.816]], "fractional_positions": {"Ga": "0.9944 0.0028 0.0041; 0.1681 0.2419 0.0057; 0.9992 0.0107 0.5049; 0.1512 0.2561 0.5063; 0.9946 0.1750 0.7610; 0.1599 0.4112 0.7615; 0.9923 0.6636 0.2570; 0.9915 0.4925 0.5116; 0.9967 0.6605 0.7513; 0.3388 0.1759 0.2660; 0.5010 0.4106 0.2651; 0.5131 0.2490 0.5134; 0.5125 0.9201 0.2566; 0.5037 0.9216 0.7524; 0.8339 0.2508 0.0074; 0.6710 0.0065 0.5105; 0.8326 0.2501 0.5081; 0.6741 0.1689 0.7623; 0.8298 0.4137 0.7590; 0.6624 0.4925 0.0071; 0.8320 0.9111 0.2647; 0.6793 0.4997 0.5056; 0.8310 0.7383 0.5096; 0.6755 0.6608 0.7640", "Sc": "0.9976 0.1638 0.2431; 0.1598 0.4121 0.2372; 0.9944 0.4970 0.9860; 0.1608 0.7513 0.9998; 0.1595 0.9216 0.2446; 0.1527 0.7498 0.4909; 0.1643 0.9234 0.7455; 0.3368 0.0085 0.0047; 0.4986 0.2543 0.9873; 0.3402 0.0039 0.4828; 0.3294 0.1702 0.7299; 0.5077 0.4200 0.7321; 0.3369 0.4952 0.9964; 0.5010 0.7519 0.9863; 0.3352 0.6677 0.2518; 0.3255 0.4908 0.4904; 0.5133 0.7519 0.5027; 0.3276 0.6652 0.7377; 0.6773 0.9982 0.9894; 0.6647 0.1637 0.2432; 0.8288 0.4179 0.2472; 0.8405 0.7531 0.9914; 0.6694 0.6654 0.2367; 0.8391 0.9188 0.7275", "N": "0.9828 0.9943 0.2043; 0.1768 0.2379 0.2048; 0.9940 0.1700 0.4546; 0.1467 0.4127 0.4508; 0.0025 0.0202 0.7025; 0.1481 0.2571 0.7039; 0.9979 0.1686 0.9629; 0.1651 0.4029 0.9672; 0.9941 0.5089 0.1959; 0.1564 0.7469 0.2235; 0.9849 0.6532 0.4584; 0.1562 0.9253 0.4611; 0.9968 0.4946 0.7169; 0.1517 0.7493 0.7089; 0.0015 0.6643 0.9479; 0.1612 0.9267 0.9700; 0.3466 0.0090 0.2282; 0.4924 0.2548 0.2056; 0.3341 0.1843 0.4731; 0.5144 0.4121 0.4725; 0.3425 0.9956 0.7014; 0.5144 0.2458 0.7161; 0.3248 0.1725 0.9418; 0.5077 0.4223 0.9427; 0.3401 0.4933 0.2237; 0.5000 0.7606 0.2096; 0.3343 0.6676 0.4734; 0.5197 0.9230 0.4575; 0.3187 0.4912 0.7095; 0.5143 0.7508 0.7213; 0.3294 0.6656 0.9596; 0.5016 0.9218 0.9506; 0.6750 0.9894 0.2040; 0.8319 0.2511 0.2040; 0.6710 0.1668 0.4585; 0.8334 0.4113 0.4605; 0.6637 0.0083 0.7130; 0.8314 0.2522 0.7085; 0.6764 0.1708 0.9648; 0.8205 0.4090 0.9592; 0.6514 0.4919 0.2052; 0.8425 0.7546 0.2053; 0.6766 0.6585 0.4512; 0.8354 0.9151 0.4715; 0.6831 0.5059 0.7037; 0.8341 0.7387 0.7109; 0.6720 0.6546 0.9680; 0.8480 0.9208 0.9375"}}, "run_times": ["one phase's search with PET-MAD, and its r²SCAN+rVV10 relaxations in our DFT code (96 atoms): 161 s on 4 vCPUs (AMD EPYC).", "one phase's search with PET-MAD, and its r²SCAN+rVV10 relaxations in our DFT code (96 atoms): 159 s on 8 vCPUs (AMD EPYC).", "one phase's r²SCAN+rVV10 relaxations in our DFT code as a clamped film, with starts and steps from PET-MAD (96 atoms): 160 s on 8 vCPUs (AMD EPYC).", "r²SCAN+rVV10 relaxations and responses to fields and strains, for 1 phase, in our DFT code (96 atoms): 126 s on one H200.", "the phases relaxed again in r²SCAN, in our DFT code, with steps from PET-MAD (96 atoms): 143 s on 8 vCPUs (AMD EPYC).", "r²SCAN relaxations and responses to fields and strains, for 1 phase, in our DFT code (96 atoms): 79 s on one H200.", "the phases relaxed again in PBEsol, in our DFT code, with steps from PET-MAD (96 atoms): 82 s on 8 vCPUs (AMD EPYC).", "PBEsol relaxations and responses to fields and strains, for 1 phase, in our DFT code (96 atoms): 74 s on one H200.", "the phases relaxed again in LDA, in our DFT code, with steps from PET-MAD (96 atoms): 110 s on 8 vCPUs (AMD EPYC).", "LDA relaxations and responses to fields and strains, for 1 phase, in our DFT code (96 atoms): 66 s on one H200.", "HSE06 single points in our DFT code, with a search for lower electronic states (96 atoms): 15 s on one H200."]}